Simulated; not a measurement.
{"material": "Fd-3m C(111) on Im-3m Mo(111)", "what": "A dielectric film's permittivity, and the inverse capacitance of its ideal interface, calculated in r²SCAN+rVV10", "check_against_measurements": "The interface capacitance from this method failed its check against measurements, so it is only an ideal, abrupt interface's and shouldn't be taken for a real device's. On six measured capacitors it did worse than guessing, being about 60 m²/F too low for two of amorphous Al₂O₃, for which sapphire stood in, and from 7 too low to 9 too high for the others. The permittivities were far better than guessing, but also missed the bars that were set beforehand: the static one through a few crystals with soft modes, and the electronic one narrowly.", "cell": {"method": "Both lattices are from r²SCAN+rVV10 in VASP, and the electrode is strained to fit the film. This is the pair's smallest fit, whose faces needn't be those that would grow. The learned potential PET-MAD, with D3's dispersion, relaxed 32 placings and chose the endings and how the two lie. r²SCAN+rVV10 in our DFT code then relaxed the stack to 0.01 eV/Å, within any symmetry that it nearly had, and with the electrode's last 3 Å held where that potential left it. The DFT runs have no spin. It wasn't searched for unstable modes, and nothing tests whether the two would react.", "film": {"bulk_lattice_lengths_A": [3.559, 3.559, 3.559], "atoms": 69, "thickness_between_outer_atoms_A": 22.1, "plane_at_the_interface_before_relaxing": "3 C"}, "electrode": {"bulk_lattice_lengths_A": [3.149, 3.149, 3.149], "atoms": 11, "thickness_between_outer_atoms_A": 8.8, "plane_at_the_interface_before_relaxing": "1 Mo", "strain_in_the_plane": "−2.1% and −2.1%"}, "shortest_distance_across": "2.25 Å, from the electrode's Mo to the film's C"}, "warnings": ["Hydrogen closes the film's outer face."], "definitions": "The permittivity is along the film's normal. For a film of thickness t, 1/C per area is t/(ε ε₀) plus this one interface's inverse capacitance, and a capacitor's other interface adds its own. t counts from where the film would begin if all its atoms had the density of its middle, and each Å by which that plane is moved into the film adds 11.29/ε m²/F. A negative value only means that the film acts thinner than t. The added oxide thickness is the same quantity in Å of SiO₂. The electrode's imperfect screening is included. A small part of that, the Fermi level's rise within its bands, was worked out from its levels outside the program. Here t counts from 0.95 Å above the electrode's highest atom. Our DFT code's own output counts t from the input's dielectric_boundary, midway between the two sides, and lacks that small part, so it prints another value.", "with_relaxed_ions": {"method": "r²SCAN+rVV10, on 7×7 k-points with 0.15 eV of Gaussian smearing. A charged sheet over the film draws in 3×10¹² electrons per cm², and the values come from a straight line through the potential's change in the film. The ions relax in its field, at 0 K, with the film free along its normal and in shear but clamped in its plane. Constant forces cancel those that the first relaxation left.", "program": "Our DFT code (PAW, 500 eV)", "known_error": "The permittivity was a median of 4% from measurements at room temperature, on 39 crystals, but four of the five measured above 30 came out 18 to 110% too high. The inverse capacitance failed its check, and in trials on about 40 stacks a thicker film, a tighter relaxation or an electrode's finer k-mesh moved it by up to 0.8 m²/F, but for one that then fell into another structure.", "warnings": ["Some of these results are doubtful; see the notes after them."], "errors_from_the_lines_bend_and_any_leak_alone": {"permittivity": 0.1, "inverse_capacitance_m2_per_F": 0.5}, "static_permittivity": 5.91, "inverse_interface_capacitance_m2_per_F": -5.5, "added_oxide_thickness_A": -1.9, "notes_on_the_results": {"warnings": ["The gate stack's results may be inaccurate because the permittivity varies by 2.4% near the middle of the film. Use a thicker film of one material."]}}, "with_frozen_ions": {"method": "r²SCAN+rVV10, on 7×7 k-points with 0.15 eV of Gaussian smearing. A charged sheet over the film draws in 3×10¹² electrons per cm², and the values come from a straight line through the potential's change in the film. The ions are frozen.", "program": "Our DFT code (PAW, 500 eV)", "known_error": "The permittivity was 5% too high on average, against 36 measured crystals. This inverse capacitance wasn't compared with measurements. A k-mesh twice as fine moved it by up to 0.3 m²/F on ten electrodes. VASP repeated it within 0.5 on five of the six stacks that had a value in both codes.", "warnings": ["Some of these results are doubtful; see the notes after them."], "errors_from_the_lines_bend_and_any_leak_alone": {"permittivity": 0.1, "inverse_capacitance_m2_per_F": 0.6}, "electronic_permittivity": 5.91, "inverse_interface_capacitance_m2_per_F": -5.1, "added_oxide_thickness_A": -1.8, "notes_on_the_results": {"warnings": ["The gate stack's results may be inaccurate because the permittivity varies by 2.4% near the middle of the film. Use a thicker film of one material."]}}, "bulk_crystal": {"method": "The dielectric response of the film's bulk crystal in r²SCAN+rVV10, along the film's normal, at 0 K and in a fixed cell", "program": "our DFT code", "known_error": "Against measurements, the electronic value was 5% too high on average (41 crystals). The static one was a median of 5% off (43), but up to 60% too high where a mode is soft, and over three times too high in rutile.", "pressure_at_this_lattice_GPa": -0.5, "static_permittivity": 5.79, "electronic_permittivity": 5.79}, "structure": {"about": "As relaxed above. The first 69 atoms are the film's.", "cell_in_the_plane_A": [[0.0, 4.359], [-3.775, -2.179]], "symbols": "C C C C C C C C C C C C C C C C C C C C C C H C C C C C C C C C C C C C C C C C C C C C C H C C C C C C C C C C C C C C C C C C C C C C H Mo Mo Mo Mo Mo Mo Mo Mo Mo Mo Mo", "positions_A": "-2.52 0.00 37.57; -1.26 0.73 37.08; -1.26 0.73 35.53; -2.52 1.45 35.02; -2.52 1.45 33.48; -2.52 0.00 32.97; -2.52 0.00 31.43; -1.26 0.73 30.91; -1.26 0.73 29.37; -2.52 1.45 28.86; -2.52 1.45 27.32; -2.52 0.00 26.80; -2.52 0.00 25.26; -1.26 0.73 24.75; -1.26 0.73 23.21; -2.52 1.45 22.70; -2.52 1.45 21.15; -2.51 0.00 20.64; -2.51 0.00 19.09; -1.26 0.73 18.58; -1.26 0.73 16.97; -2.52 1.46 16.54; -2.52 0.00 38.67; -3.77 -2.18 37.57; -2.52 2.91 37.08; -2.52 2.91 35.53; -3.77 -0.73 35.02; 0.00 1.45 33.48; 0.00 0.00 32.97; 0.00 0.00 31.43; -2.52 -1.45 30.91; -2.52 -1.45 29.37; 0.00 1.45 28.86; 0.00 1.45 27.32; 0.00 0.00 26.80; 0.00 0.00 25.26; -2.52 -1.45 24.75; -2.52 -1.45 23.21; 0.00 1.45 22.70; 0.00 1.45 21.15; 0.00 0.00 20.64; 0.00 0.00 19.09; -2.52 -1.45 18.59; -2.52 2.91 17.01; -3.76 -0.72 16.54; -3.77 2.18 38.67; -1.26 2.18 37.57; -3.77 0.73 37.08; -3.77 0.73 35.53; -1.26 3.63 35.02; -1.26 -0.73 33.48; -1.26 2.18 32.97; -1.26 2.18 31.43; 0.00 2.91 30.91; 0.00 2.91 29.37; -1.26 -0.73 28.86; -1.26 -0.73 27.32; -1.26 2.18 26.80; -1.26 2.18 25.26; 0.00 2.91 24.75; 0.00 2.91 23.21; -1.26 -0.73 22.70; -1.26 -0.73 21.15; -1.26 2.18 20.64; -1.26 2.18 19.09; 0.00 2.91 18.61; 0.00 2.91 17.06; -1.26 3.62 16.54; -1.26 2.18 38.67; -2.52 2.91 6.00; -3.77 0.73 6.73; -1.26 0.73 7.51; -2.52 -1.45 8.50; -3.77 0.73 9.43; -1.26 0.73 10.38; -2.52 -1.45 11.32; -3.77 0.73 12.22; -1.26 0.73 13.16; -2.52 -1.45 14.13; -3.77 0.73 14.81"}, "run_times": ["structure search with the learned potential PET-MAD and D3 (80 atoms): 212 s on 16 vCPUs (Intel Xeon).", "r²SCAN+rVV10 relaxation of the stack in our DFT code (80 atoms): 289 s on 16 vCPUs (AMD EPYC).", "r²SCAN+rVV10 gating of the stack with frozen ions in our DFT code (80 atoms): 91 s on 16 vCPUs (AMD EPYC).", "r²SCAN+rVV10 gating of the stack with relaxed ions in our DFT code (80 atoms): 247 s on 16 vCPUs (AMD EPYC).", "r²SCAN+rVV10 dielectric response of the bulk crystal in our DFT code (2 atoms): 11 s on 16 vCPUs (AMD EPYC)."]}